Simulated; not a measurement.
{"material": "Hf0.5Zr0.5O2 with Ge on 6.25% of the cation sites, as a (001) film at -1% biaxial strain", "wanted": "its permittivity, stiffness and piezoelectric constants", "series": ["Hf0.5Zr0.5O2 with 2 X on cation sites, in a cell of 32 formula units, as a (001) film at -1% strain: the element X changes", "Hf0.5Zr0.5O2 with 2 Ge on cation sites, in a cell of 32 formula units, as a (001) film: the strain changes", "Fluorite oxides with 2 Ge on cation sites, in a cell of 32 formula units, as a (001) film at -1% strain: the host changes"], "method": "Plane-wave PAW DFT in our DFT code, at 0 K, in a neutral periodic cell of 32 formula units, Hf15Zr15Ge2O64, with a smooth cutoff centred at 570 eV (510 in HSE06). Structures were searched with the learned potential PET-MAD, and relaxed on the forces of r²SCAN+rVV10. The cations are in one fixed quasi-random arrangement. The search for the tetragonal phase leans against forms in which Hf and Zr lose their eighth bond, so such a form can lie lower. The film is a bulk cell with no surfaces, whose plane is held at this strain from the same composition's stress-free polar phase (positive is tensile). It can stretch and shear out of that plane. The other phases are clamped to that plane, each in the lowest of the orientations that fit it best. One that wasn't found may last in an orientation that fits less well. Values in r²SCAN, PBEsol and LDA are each relaxed again in that functional, on its own lattice. Gaps are between the last filled and the first empty level on four k-points that include Γ, after a search for lower electronic states, and HSE06's are on the r²SCAN+rVV10 structures. Optical permittivities and Born charges are by perturbation theory, on k-points that our DFT code refines. The ions' harmonic response, the stiffness and the Berry phases are by finite differences on the k-point (¼, ¼, ¼).", "definitions": "Permittivities are relative and at fixed strain, stiffnesses are at fixed field, and piezoelectric constants are the proper ones. All are those of one domain, with no part from moving walls, hopping defects or a change of phase. Axes 1, 2 and 3 are x, y and z, which lie along or near each cell's a, b and c. In the polar phase a is the long axis, and c points along the polarisation as counted from the fluorite structure. The tetragonal phase has a cell like the fluorite's, and its fourfold axis is that of its largest shift, which is usually a. d33f is along the normal of the film, with the plane across it clamped. A mean is a third of the trace. Stiffnesses are the slopes of the stress in the strained state, and C13 is that of σ3. The effective polar frequency is that at which one vibration with all the Born charges' strength would give the ions' part of the permittivity. The shifts are means along axis 3, for a field or a strain along it, and linearity is tested only there. Coordinations are Hoppe's effective ones.", "known_errors": ["Mean errors of r²SCAN+rVV10 against measurements at room temperature, with marks that were set beforehand: monoclinic and polar fluorites' static permittivity, 17% on 4 values (mark 25%); bulk yttria-stabilised zirconia's static permittivity, 21% on 4 values (mark 20%) and 44% on 1 change with doping, which misses; doped tetragonal and cubic films' static permittivity, 41% on 6 values (mark 25%), which misses; yttria-stabilised zirconia's optical permittivity, 9% on 1 value (mark 10%).", "For HfO2 and its alloys alone, the sizes were off by these amounts: static permittivity −31 to +145% (8 values).", "For ZrO2 and its alloys alone, the sizes were off by these amounts: static permittivity −11 to +27% (6 values); optical permittivity +9% (1 value).", "Laboratories differ by up to about half on these permittivities. Stiffnesses, piezoelectric constants, strained films and uncompensated vacancies weren't checked against measurements.", "Against denser k-meshes, in one or two doped cells, the semilocal permittivities, stiffnesses and e33 moved by 0.2% at most, and the shears' e by under 2%, but the one k-point splits tetragonal HfO2's two equal principal values by up to 6%.", "In 16 polar cells VASP, along our DFT code's patterns of shifts, differed on average by 2.9% in the ions' part of ε33, 3.7% in e33 and 0.6% in C33.", "In 3 doped hafnias, the standard deviation between two or three quasi-random arrangements was 0 to 2% in the monoclinic phase's mean static permittivity, 1 to 5% in the polar one's, 18 to 39% in the tetragonal one's and 7 to 43% in e33.", "In 5 doped zirconias, the standard deviation between two or three quasi-random arrangements was 0 to 1% in the monoclinic phase's mean static permittivity, 1 to 10% in the polar one's, 2 to 7% in the tetragonal one's and 3 to 32% in e33."], "doubts": ["Some of these results are doubtful; see the notes after them."], "phases": {"polar orthorhombic (Pca2₁)": {"mean_static_permittivity": {"r²SCAN+rVV10": 22.9, "r²SCAN": 23.9, "PBEsol": 24.1, "LDA": 22.6}, "static_permittivity_normal_to_the_film": {"r²SCAN+rVV10": 25.7, "r²SCAN": 26.9, "PBEsol": 26.4, "LDA": 24.7}, "static_permittivity_11_22_33": {"r²SCAN+rVV10": [18.8, 24.2, 25.7], "r²SCAN": [19.3, 25.6, 26.9], "PBEsol": [20.0, 25.8, 26.4], "LDA": [19.0, 24.2, 24.7]}, "mean_optical_permittivity": {"r²SCAN+rVV10": 4.86, "r²SCAN": 4.83, "PBEsol": 5.3, "LDA": 5.3}, "e33_C_per_m2": {"r²SCAN+rVV10": -1.47, "r²SCAN": -1.4, "PBEsol": -1.37, "LDA": -1.52}, "e31_C_per_m2": {"r²SCAN+rVV10": -1.95, "r²SCAN": -2.29, "PBEsol": -1.8, "LDA": -1.43}, "e32_C_per_m2": {"r²SCAN+rVV10": -1.86, "r²SCAN": -1.85, "PBEsol": -1.76, "LDA": -1.74}, "e15_C_per_m2": {"r²SCAN+rVV10": -0.3, "r²SCAN": -0.39, "PBEsol": -0.27, "LDA": -0.18}, "e24_C_per_m2": {"r²SCAN+rVV10": 0.81, "r²SCAN": 0.81, "PBEsol": 0.85, "LDA": 0.88}, "d33f_pm_per_V": {"r²SCAN+rVV10": -3.62, "r²SCAN": -3.47, "PBEsol": -3.49, "LDA": -3.72}, "C11_C22_C33_GPa": {"r²SCAN+rVV10": [370, 397, 407], "r²SCAN": [339, 395, 405], "PBEsol": [361, 382, 391], "LDA": [403, 401, 408]}, "C23_C13_C12_GPa": {"r²SCAN+rVV10": [141, 111, 152], "r²SCAN": [140, 99, 140], "PBEsol": [138, 112, 151], "LDA": [146, 130, 172]}, "C44_C55_C66_GPa": {"r²SCAN+rVV10": [89, 82, 127], "r²SCAN": [87, 73, 119], "PBEsol": [83, 78, 121], "LDA": [88, 88, 132]}, "gap_eV": {"r²SCAN+rVV10": 4.36, "r²SCAN": 4.38, "PBEsol": 3.69, "LDA": 3.71, "HSE06": 5.51}, "lattice_constants_A": {"r²SCAN+rVV10": [5.225, 4.968, 5.081], "r²SCAN": [5.249, 4.978, 5.094], "PBEsol": [5.214, 4.964, 5.077], "LDA": [5.162, 4.927, 5.037]}, "what_explains_them_in_r²SCAN+rVV10": {"angles_deg": [90.6, 90.0, 90.0], "volume_per_cation_site_A3": 32.97, "density_g_per_cm3": 8.208, "by_element": {"Ge": {"coordination": 5.7, "bond_A": 1.924, "bader_charge_e": 2.52, "mean_born_charge_e": 4.44, "shift_against_O_pm_per_MV_per_cm": 0.47, "shift_against_O_pm_per_percent_of_strain": -0.55}, "Hf": {"coordination": 6.6, "bond_A": 2.116, "bader_charge_e": 2.73, "mean_born_charge_e": 5.24, "shift_against_O_pm_per_MV_per_cm": 0.86, "shift_against_O_pm_per_percent_of_strain": -1.04}, "Zr": {"coordination": 6.6, "bond_A": 2.133, "bader_charge_e": 2.69, "mean_born_charge_e": 5.31, "shift_against_O_pm_per_MV_per_cm": 0.9, "shift_against_O_pm_per_percent_of_strain": -1.16}, "O": {"coordination": 3.3, "bond_A": 2.106, "bader_charge_e": -1.35, "mean_born_charge_e": -2.61}}, "mean_stress_in_the_plane_GPa": -4.3, "anions'_mean_polar_shift_A": 0.254, "effective_polar_frequency_per_cm": 309, "ions'_part_of_the_permittivity_33": {"linear": 20.9, "between fields of ±1 MV/cm": 20.9}, "with_the_ions_clamped": {"e33_C_per_m2": 0.61, "C33_GPa": 455}, "ions'_part_of_e33_C_per_m2": {"linear": -2.08, "between strains of ±0.5%": -2.09}}}, "tetragonal (P4₂/nmc)": {"orientation": "It has its fourfold axis in the film's plane.", "mean_static_permittivity": {"r²SCAN+rVV10": 46.9, "r²SCAN": 37.6, "PBEsol": 45.7, "LDA": 39.3}, "static_permittivity_normal_to_the_film": {"r²SCAN+rVV10": 56.1, "r²SCAN": 44.2, "PBEsol": 58.3, "LDA": 50.7}, "static_permittivity's_principal_values": {"r²SCAN+rVV10": [17.9, 54.3, 68.6], "r²SCAN": [18.3, 43.3, 51.1], "PBEsol": [19.2, 57.8, 60.2], "LDA": [19.7, 45.0, 53.2]}, "mean_optical_permittivity": {"r²SCAN+rVV10": 4.85, "r²SCAN": 4.81, "PBEsol": 5.3, "LDA": 5.32}, "gap_eV": {"r²SCAN+rVV10": 4.85, "r²SCAN": 4.85, "PBEsol": 4.28, "LDA": 4.24, "HSE06": 6.01}, "lattice_constants_A": {"r²SCAN+rVV10": [5.225, 4.968, 5.082], "r²SCAN": [5.249, 4.978, 5.101], "PBEsol": [5.214, 4.964, 5.073], "LDA": [5.162, 4.927, 5.029]}, "share_of_Hf_and_Zr_with_eight_bonds_of_those_that_vacancies_allow": {"r²SCAN+rVV10": 0.93, "r²SCAN": 0.5, "PBEsol": 1.0, "LDA": 1.0}, "what_explains_them_in_r²SCAN+rVV10": {"angles_deg": [90.0, 88.4, 90.0], "volume_per_cation_site_A3": 32.96, "density_g_per_cm3": 8.209, "by_element": {"Ge": {"coordination": 4.0, "bond_A": 1.789, "bader_charge_e": 2.51, "mean_born_charge_e": 3.95, "shift_against_O_pm_per_MV_per_cm": 3.51}, "Hf": {"coordination": 6.3, "bond_A": 2.113, "bader_charge_e": 2.73, "mean_born_charge_e": 5.28, "shift_against_O_pm_per_MV_per_cm": 2.11}, "Zr": {"coordination": 6.6, "bond_A": 2.137, "bader_charge_e": 2.7, "mean_born_charge_e": 5.37, "shift_against_O_pm_per_MV_per_cm": 2.18}, "O": {"coordination": 3.0, "bond_A": 2.091, "bader_charge_e": -1.35, "mean_born_charge_e": -2.62}}, "mean_stress_in_the_plane_GPa": -3.8, "anions'_mean_tetragonal_shift_along_a_b_c_A": [0.3, 0.0, 0.06], "effective_polar_frequency_per_cm": 202, "ions'_part_of_the_permittivity_33": {"linear": 51.0, "between fields of ±1 MV/cm": 55.5}}}, "monoclinic (P2₁/c)": {"orientation": "It has its long axis (when stress-free) along the film's normal and its twofold axis in the film's plane.", "mean_static_permittivity": {"r²SCAN+rVV10": 18.5, "r²SCAN": 18.9, "PBEsol": 19.3, "LDA": 18.3}, "static_permittivity_normal_to_the_film": {"r²SCAN+rVV10": 15.6, "r²SCAN": 16.1, "PBEsol": 16.2, "LDA": 15.4}, "static_permittivity's_principal_values": {"r²SCAN+rVV10": [15.4, 19.8, 20.2], "r²SCAN": [15.9, 20.4, 20.6], "PBEsol": [16.1, 20.6, 21.2], "LDA": [15.2, 19.5, 20.3]}, "mean_optical_permittivity": {"r²SCAN+rVV10": 4.75, "r²SCAN": 4.71, "PBEsol": 5.15, "LDA": 5.16}, "gap_eV": {"r²SCAN+rVV10": 4.02, "r²SCAN": 4.03, "PBEsol": 3.4, "LDA": 3.41, "HSE06": 5.13}, "lattice_constants_A": {"r²SCAN+rVV10": [5.225, 4.968, 5.294], "r²SCAN": [5.249, 4.978, 5.32], "PBEsol": [5.214, 4.964, 5.302], "LDA": [5.162, 4.927, 5.252]}, "what_explains_them_in_r²SCAN+rVV10": {"angles_deg": [97.9, 90.0, 90.0], "volume_per_cation_site_A3": 34.03, "density_g_per_cm3": 7.953, "by_element": {"Ge": {"coordination": 5.7, "bond_A": 1.927, "bader_charge_e": 2.52, "mean_born_charge_e": 4.45, "shift_against_O_pm_per_MV_per_cm": 0.54}, "Hf": {"coordination": 6.6, "bond_A": 2.12, "bader_charge_e": 2.72, "mean_born_charge_e": 5.16, "shift_against_O_pm_per_MV_per_cm": 0.41}, "Zr": {"coordination": 6.6, "bond_A": 2.128, "bader_charge_e": 2.68, "mean_born_charge_e": 5.26, "shift_against_O_pm_per_MV_per_cm": 0.45}, "O": {"coordination": 3.3, "bond_A": 2.108, "bader_charge_e": -1.34, "mean_born_charge_e": -2.58}}, "mean_stress_in_the_plane_GPa": -2.1, "effective_polar_frequency_per_cm": 350, "ions'_part_of_the_permittivity_33": {"linear": 11.1, "between fields of ±1 MV/cm": 11.1}}}}, "changes": {"from": "Hf0.5Zr0.5O2 with Ge on 6.25% of the cation sites, as a (001) film at 0% biaxial strain", "the polar phase's static permittivity normal to the film": {"r²SCAN+rVV10": -1.0, "r²SCAN": -1.3, "PBEsol": -1.0, "LDA": -0.6, "methods_agree_on_the_sign": "yes"}, "the polar phase's e33, in C/m²": {"r²SCAN+rVV10": 0.3, "r²SCAN": 0.36, "PBEsol": 0.29, "LDA": 0.24, "methods_agree_on_the_sign": "yes"}, "the polar phase's d33 with its plane clamped, in pm/V": {"r²SCAN+rVV10": 0.93, "r²SCAN": 1.11, "PBEsol": 0.94, "LDA": 0.78, "methods_agree_on_the_sign": "yes"}, "the tetragonal phase's static permittivity normal to the film, with its fourfold axis in the film's plane": {"r²SCAN+rVV10": 9.8, "r²SCAN": -24.2, "PBEsol": 14.1, "LDA": 9.6, "methods_agree_on_the_sign": "no", "note": "In at least one method the other case's tetragonal cell is far from its pure phase."}, "the monoclinic phase's static permittivity normal to the film, with its long axis (when stress-free) along the film's normal and its twofold axis in the film's plane": {"r²SCAN+rVV10": -0.4, "r²SCAN": -0.4, "PBEsol": -0.5, "LDA": -0.3, "methods_agree_on_the_sign": "yes"}}, "r²SCAN+rVV10_structure_of_the_polar_phase": {"cell_A": [[10.45, 0.0, 0.0], [0.0, 9.935, 0.0], [0.005, -0.115, 10.162]], "fractional_positions": {"Ge": "0.9672 0.0028 0.9880; 0.7815 0.5029 0.7326", "Hf": "0.9831 0.9900 0.5013; 0.0203 0.7625 0.2482; 0.9904 0.4950 0.4967; 0.0121 0.2587 0.7452; 0.7348 0.7605 0.4974; 0.7374 0.2641 0.5076; 0.5137 0.7492 0.7469; 0.5195 0.7553 0.2499; 0.4784 0.4871 0.0060; 0.4830 0.4934 0.5025; 0.5126 0.2606 0.7537; 0.2716 0.9883 0.2530; 0.2352 0.7584 0.0047; 0.2335 0.7610 0.5041; 0.2306 0.2486 0.9988", "Zr": "0.0132 0.7649 0.7561; 0.9801 0.4904 0.9979; 0.0155 0.2520 0.2480; 0.7611 0.9915 0.7499; 0.7691 0.9940 0.2447; 0.7364 0.7490 0.9934; 0.7689 0.4893 0.2556; 0.7297 0.2635 0.9975; 0.4892 0.9885 0.0007; 0.4863 0.9913 0.5030; 0.5187 0.2589 0.2564; 0.2653 0.9912 0.7571; 0.2614 0.4927 0.7525; 0.2637 0.4883 0.2514; 0.2364 0.2560 0.5002", "O": "0.8624 0.8621 0.8744; 0.8821 0.8550 0.6223; 0.8672 0.8532 0.3695; 0.9075 0.8723 0.1152; 0.9264 0.5927 0.8144; 0.8167 0.5907 0.5719; 0.9363 0.5912 0.3230; 0.8193 0.5936 0.0793; 0.8439 0.3728 0.8629; 0.8879 0.3655 0.6243; 0.8699 0.3525 0.3761; 0.8836 0.3515 0.1197; 0.9310 0.0963 0.8304; 0.8209 0.0963 0.5785; 0.9355 0.0879 0.3253; 0.8186 0.0882 0.0612; 0.6127 0.8804 0.8705; 0.6334 0.8950 0.6228; 0.6184 0.8952 0.3729; 0.6450 0.8848 0.1220; 0.6856 0.6382 0.8118; 0.5676 0.6624 0.5665; 0.6847 0.6583 0.3224; 0.5675 0.6553 0.0693; 0.5943 0.3760 0.8926; 0.6477 0.4024 0.6471; 0.6199 0.3956 0.3878; 0.6326 0.3962 0.1337; 0.6764 0.1533 0.8241; 0.5695 0.1666 0.5718; 0.6895 0.1615 0.3260; 0.5731 0.1515 0.0831; 0.3622 0.8530 0.8770; 0.3836 0.8538 0.6284; 0.3690 0.8515 0.3774; 0.3957 0.8554 0.1262; 0.4301 0.5884 0.8255; 0.3186 0.5931 0.5744; 0.4358 0.5868 0.3211; 0.3135 0.5892 0.0756; 0.3529 0.3552 0.8767; 0.3873 0.3582 0.6273; 0.3677 0.3561 0.3783; 0.3828 0.3484 0.1268; 0.4321 0.0913 0.8253; 0.3179 0.0890 0.5746; 0.4363 0.0901 0.3259; 0.3180 0.0855 0.0712; 0.1019 0.9036 0.8977; 0.1312 0.8974 0.6341; 0.1186 0.8961 0.3834; 0.1550 0.8738 0.1438; 0.1779 0.6646 0.8244; 0.0685 0.6616 0.5751; 0.1825 0.6560 0.3294; 0.0668 0.6531 0.0725; 0.1053 0.3916 0.8718; 0.1353 0.3946 0.6225; 0.1167 0.3916 0.3732; 0.1326 0.3829 0.1215; 0.1800 0.1618 0.8162; 0.0661 0.1597 0.5703; 0.1854 0.1582 0.3186; 0.0635 0.1361 0.0665"}}, "notes_on_the_results": {"doubts": ["In r²SCAN the tetragonal cell has distorted with the cell's own period, and only 50% of the Hf and Zr that could have eight bonds keep them. That can halve its permittivity. The other methods are in a less distorted form."]}, "run_times": ["one phase's search with PET-MAD, and its r²SCAN+rVV10 relaxations in our DFT code, 3 runs (96 atoms): 207 to 269 s each on 4 vCPUs (AMD EPYC).", "one phase's search with PET-MAD, and its r²SCAN+rVV10 relaxations in our DFT code, 3 runs (96 atoms): 261 to 328 s each on 8 vCPUs (AMD EPYC).", "one phase's r²SCAN+rVV10 relaxations in our DFT code as a clamped film, with starts and steps from PET-MAD, 3 runs (96 atoms): 258 to 921 s each on 8 vCPUs (Intel Xeon).", "r²SCAN+rVV10 relaxations and responses to fields and strains, for 3 phases, in our DFT code (96 atoms): 3,237 s on 16 vCPUs (AMD EPYC).", "the phases relaxed again in r²SCAN, in our DFT code, with steps from PET-MAD (96 atoms): 173 s on 8 vCPUs (AMD EPYC).", "r²SCAN relaxations and responses to fields and strains, for 3 phases, in our DFT code (96 atoms): 1,737 s on 16 vCPUs (AMD EPYC).", "the phases relaxed again in PBEsol, in our DFT code, with steps from PET-MAD (96 atoms): 116 s on 8 vCPUs (AMD EPYC).", "PBEsol relaxations and responses to fields and strains, for 3 phases, in our DFT code (96 atoms): 952 s on 16 vCPUs (AMD EPYC 9R45).", "the phases relaxed again in LDA, in our DFT code, with steps from PET-MAD (96 atoms): 130 s on 8 vCPUs (AMD EPYC).", "LDA relaxations and responses to fields and strains, for 3 phases, in our DFT code (96 atoms): 1,040 s on 16 vCPUs (AMD EPYC 9R45).", "HSE06 single points in our DFT code, with a search for lower electronic states (96 atoms): 1,272 s on 16 vCPUs (Intel Xeon 6975P-C)."]}